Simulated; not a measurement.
{"material": "V on BAs(001)", "family": "semiconductors under one contact", "design": {"semiconductor": "BAs", "face": "(001)", "contact": "V"}, "name": "V on BAs(001)", "semiconductor": "BAs", "semiconductor_face": "(001)", "contact": "V", "contact_structure": "bcc", "contact_space_group": "Im-3m", "spin": "none, so any magnetic order is left out", "terminating_element": null, "segregated_element": null, "method": "Periodic cells of alternating semiconductor and contact, each with two interfaces and its own orientation of the contact, which takes the strain. The learned potential PET-MAD chose each cell's endings and arrangement. Our DFT code then relaxed all but the semiconductor's middle in r²SCAN (PAW, 480 eV). A barrier joins r²SCAN's Fermi level to the bulk's HSE06 band edges through the electrostatic potential in that middle, with spin–orbit coupling in the valence edge. It and the interface energy are means of the cell's two interfaces. The interface energy is against the bulk semiconductor and the strained contact, whose strain energy is the learned potential's, at the chemical potentials given, which are in the middle of any range that is left free, and against the pure element for any added atoms. That with no reservoir has each cell at the potentials that favour it least, of those that the two crystals allow. A relaxation has settled once its forces are under 0.12 eV/Å and the next step promises under 0.03 eV, or once they are under 0.35 eV/Å and two steps have gained under 0.03 eV.", "check_against_measurements": {"summary": "The calculated electron barriers were compared with 84 published values, for cleanly laid metals and a few silicides on 16 semiconductors, and their difference between two semiconductors under one contact was 0.42 eV off (root mean square), or 0.38 eV without two partly finished cases. Diamond, SiC, GaN and ZnO were then set aside, as their barriers had been 0.6 to 1.2 eV off in separate checks of changing the contact, and on the other eleven it was 0.30 eV off, against 0.58 eV for predicting none, with barriers that were 0.16 eV too low on average, and nearly 0.4 eV on ZnS, ZnTe and CdTe. The difference between two contacts on one III–V crystal was worse than predicting none, and so was that between two nitrides or other such compounds on Si or Ge. On Ge, counting a later comparison, six of the seven contacts that were calculated under 0.35 eV measure 0.49 to 0.60. The ordered alloys, InAs, GaSb, AlSb, AlP, BP, BAs, BeTe, CdSe, the polar faces of CdS, compound contacts on any of these but Si and Ge, hole barriers, interface energies and the effect of changing the face are unchecked.", "properties": {"electron barrier": {"bar": "missed, with an error in a change of 0.42 eV, against a bar of 0.40 and 1.50 for predicting no change, once two partly finished cases are counted", "least_change_taken_as_resolved": "0.45 eV"}}, "failed": {"a barrier's change between two contacts on one III–V crystal": "an error in a change of 0.22 eV, against a bar of 0.40 and 0.17 for predicting no change", "a barrier's change between two nitrides or other such compounds on Si or Ge": "an error in a change of 0.36 eV, against a bar of 0.40 and 0.26 for predicting no change"}}, "notes": ["arsenic's chemical potential is against its layers as r²SCAN relaxed them, which lie much further apart than in grey arsenic", "every interface is clean and at 0 K; the search lets the outer 3 to 4 Å of each crystal mix, which for a reactive metal can take up most or all of the contact, as that may be only 11 Å thick", "the search is short and can miss the lowest arrangement, and the barriers have no image lowering or band bending", "the k-mesh is shifted to leave out the zone's centre, so states at a band's very edge aren't sampled; a negative barrier means that the Fermi level lies in the band, and its size is rough", "VASP supplied the band edges' small steps from the k-mesh to the true extrema, and the spin–orbit shift"], "caution": "Some of these results are doubtful; see the notes after them.", "electron_barrier_eV": 0.85, "hole_barrier_eV": 0.91, "hse06_band_gap_eV": 1.76, "interface_energy_J_per_m2": 0.56, "interface_energy_with_no_reservoir_J_per_m2": 0.63, "values_are": "means over the cells", "cells_without_a_result": 0, "barrier_standard_error_eV": 0.16, "barrier_standard_error_is": "from the difference between a cell's two interfaces", "chemical_potentials_against_the_elements_eV": {"B": -0.1, "As": -0.1, "V": 0.0}, "cells": [{"contact_face": "(100)", "contact_strains_percent": [1.5, 1.5], "area_angstrom2": 45.8, "formula": "As40B43V48", "electron_barrier_eV": 0.79, "hole_barrier_eV": 0.97, "interface_energy_J_per_m2": 0.59, "k_mesh": [4, 4, 1], "largest_force_eV_per_angstrom": 0.076, "relaxation_settled": true, "thickest_mixed_layer_angstrom": 1.8, "contact_atoms": 48, "contact_atoms_over_3.6_angstrom_from_the_semiconductors": 25, "structure_from_the_learned_potential": {"lattice_angstrom": [[6.769, 0.0, 0.0], [0.0, 6.769, 0.0], [1.299, -1.027, 38.221]], "species": ["V", "V", "V", "V", "V", "V", "V", "V", "V", "V", "V", "V", "V", "V", "V", "B", "B", "B", "B", "V", "As", "As", "As", "As", "B", "B", "B", "B", "As", "As", "As", "As", "B", "B", "B", "B", "As", "As", "As", "As", "B", "B", "B", "B", "As", "As", "As", "As", "B", "B", "B", "B", "As", "As", "As", "As", "B", "B", "B", "B", "As", "As", "As", "As", "B", "B", "B", "B", "As", "As", "As", "As", "B", "B", "B", "B", "As", "As", "As", "As", "B", "B", "B", "B", "As", "As", "As", "As", "B", "B", "B", "B", "As", "As", "As", "V", "As", "V", "B", "B", "B", "V", "V", "V", "V", "V", "V", "V", "V", "V", "V", "V", "V", "V", "V", "V", "V", "V", "V", "V", "V", "V", "V", "V", "V", "V", "V", "V", "V", "V", "V"], "cartesian_positions_angstrom": [[3.505, 1.061, -16.7], [0.809, 6.471, -16.678], [2.142, 3.769, -16.665], [4.903, 5.115, -16.669], [6.27, 2.431, -16.652], [4.242, 3.078, -15.308], [2.864, 5.791, -15.285], [5.527, 0.394, -15.269], [1.513, 1.764, -15.148], [0.119, 4.437, -15.116], [0.856, 6.553, -13.768], [2.186, 3.745, -13.705], [3.561, 0.997, -13.682], [6.218, 2.401, -13.594], [4.8, 5.111, -13.443], [4.164, 3.026, -13.226], [5.652, 0.348, -13.148], [2.758, 5.714, -13.143], [1.547, 1.748, -12.828], [0.115, 5.122, -11.927], [1.802, 0.14, -11.467], [5.002, 3.467, -11.423], [1.703, 3.286, -11.36], [5.058, 6.734, -11.309], [6.76, 3.376, -10.22], [0.013, 6.756, -10.164], [3.388, 0.032, -10.141], [3.375, 3.382, -10.135], [6.763, 1.689, -8.989], [3.362, 5.086, -8.978], [0.011, 5.065, -8.954], [3.404, 1.709, -8.938], [1.693, 1.704, -7.781], [5.058, 5.077, -7.778], [5.087, 1.688, -7.765], [1.701, 5.079, -7.758], [5.086, 3.384, -6.578], [1.685, 0.01, -6.58], [5.083, 6.767, -6.577], [1.689, 3.386, -6.574], [3.386, 3.383, -5.384], [3.383, 6.771, -5.388], [0.001, 3.39, -5.377], [-0.0, 6.769, -5.38], [3.385, 5.078, -4.19], [3.386, 1.692, -4.189], [0.001, 5.08, -4.184], [-0.001, 1.695, -4.186], [5.077, 1.692, -2.992], [5.077, 5.077, -2.992], [1.692, 1.692, -2.992], [1.692, 5.077, -2.992], [5.077, 3.384, -1.795], [5.077, 6.769, -1.795], [1.692, 3.384, -1.795], [1.692, 6.769, -1.795], [0.0, 6.769, -0.598], [0.0, 3.384, -0.598], [3.384, 6.769, -0.598], [3.384, 3.384, -0.598], [0.0, 1.692, 0.598], [0.0, 5.077, 0.598], [3.384, 1.692, 0.598], [3.384, 5.077, 0.598], [1.692, 5.077, 1.795], [1.692, 1.692, 1.795], [5.077, 5.077, 1.795], [5.077, 1.692, 1.795], [1.692, 6.769, 2.992], [1.692, 3.384, 2.992], [5.077, 6.769, 2.992], [5.077, 3.384, 2.992], [3.385, 3.381, 4.195], [3.381, 6.765, 4.19], [0.0, 3.386, 4.179], [-0.0, 6.771, 4.179], [3.381, 5.073, 5.391], [3.386, 1.686, 5.393], [0.002, 5.076, 5.367], [0.0, 1.699, 5.37], [1.678, 1.677, 6.574], [5.091, 5.091, 6.569], [1.676, 5.091, 6.578], [5.092, 1.669, 6.586], [5.074, 3.39, 7.728], [1.657, 3.374, 7.761], [5.129, 6.751, 7.782], [1.673, 0.007, 7.78], [3.405, 0.018, 8.868], [3.329, 3.484, 8.93], [0.022, 6.733, 9.049], [0.076, 3.393, 9.107], [3.318, 5.223, 10.115], [3.536, 1.468, 10.266], [0.07, 1.64, 10.286], [4.942, 3.401, 10.316], [0.102, 5.08, 10.368], [1.957, 3.265, 10.846], [4.12, 4.684, 11.911], [5.604, 2.06, 11.944], [2.703, 0.751, 12.024], [2.07, 5.458, 12.408], [6.142, 4.106, 12.577], [3.578, 2.674, 12.594], [4.737, 0.02, 12.608], [0.782, 1.45, 12.723], [1.459, 3.454, 14.027], [0.062, 6.142, 14.09], [4.137, 4.805, 14.092], [5.508, 2.043, 14.129], [2.784, 0.673, 14.168], [2.074, 5.424, 15.556], [6.188, 4.11, 15.559], [3.461, 2.759, 15.583], [0.768, 1.403, 15.59], [4.832, 0.028, 15.595], [1.438, 3.425, 17.07], [5.489, 2.071, 17.092], [2.79, 0.703, 17.084], [0.083, 6.125, 17.08], [4.135, 4.773, 17.072], [2.106, 5.444, 18.572], [6.18, 4.096, 18.542], [3.458, 2.743, 18.565], [0.762, 1.391, 18.558], [4.82, 0.03, 18.558], [2.789, 0.714, 20.042], [0.079, 6.124, 20.046], [4.154, 4.765, 20.039], [1.427, 3.416, 20.056], [5.505, 2.069, 20.05]]}, "structure_relaxed_in_r2scan": {"lattice_angstrom": [[6.769, 0.0, 0.0], [0.0, 6.769, 0.0], [1.456, -0.956, 38.075]], "species": ["V", "V", "V", "V", "V", "V", "V", "V", "V", "V", "V", "V", "V", "V", "V", "B", "B", "B", "B", "V", "As", "As", "As", "As", "B", "B", "B", "B", "As", "As", "As", "As", "B", "B", "B", "B", "As", "As", "As", "As", "B", "B", "B", "B", "As", "As", "As", "As", "B", "B", "B", "B", "As", "As", "As", "As", "B", "B", "B", "B", "As", "As", "As", "As", "B", "B", "B", "B", "As", "As", "As", "As", "B", "B", "B", "B", "As", "As", "As", "As", "B", "B", "B", "B", "As", "As", "As", "As", "B", "B", "B", "B", "As", "As", "As", "V", "As", "V", "B", "B", "B", "V", "V", "V", "V", "V", "V", "V", "V", "V", "V", "V", "V", "V", "V", "V", "V", "V", "V", "V", "V", "V", "V", "V", "V", "V", "V", "V", "V", "V", "V"], "cartesian_positions_angstrom": [[3.44, 1.043, -16.751], [0.741, 6.452, -16.721], [2.076, 3.739, -16.73], [4.842, 5.092, -16.729], [6.196, 2.406, -16.732], [4.236, 3.113, -15.372], [2.891, 5.812, -15.399], [5.527, 0.412, -15.329], [1.515, 1.788, -15.233], [0.131, 4.448, -15.208], [0.882, 6.578, -13.842], [2.198, 3.771, -13.776], [3.59, 1.018, -13.822], [6.247, 2.395, -13.756], [4.805, 5.109, -13.496], [4.202, 3.037, -13.278], [5.655, 0.343, -13.196], [2.789, 5.742, -13.228], [1.587, 1.745, -12.892], [0.174, 5.088, -12.184], [1.734, 0.14, -11.468], [5.006, 3.466, -11.467], [1.726, 3.281, -11.405], [5.091, 6.764, -11.339], [6.771, 3.37, -10.244], [0.015, 6.758, -10.166], [3.376, 0.02, -10.201], [3.387, 3.374, -10.17], [6.765, 1.696, -9.003], [3.359, 5.08, -9.004], [0.011, 5.06, -8.983], [3.405, 1.694, -8.976], [1.694, 1.7, -7.796], [5.065, 5.076, -7.801], [5.087, 1.689, -7.781], [1.693, 5.072, -7.779], [5.074, 3.387, -6.592], [1.689, 0.004, -6.594], [5.082, 6.764, -6.592], [1.695, 3.383, -6.585], [3.386, 3.383, -5.387], [3.385, 6.769, -5.395], [-0.001, 3.388, -5.392], [0.001, 6.767, -5.39], [3.384, 5.078, -4.193], [3.386, 1.69, -4.192], [0.002, 5.077, -4.19], [-0.001, 1.693, -4.194], [5.077, 1.692, -2.992], [5.077, 5.077, -2.992], [1.692, 1.692, -2.992], [1.692, 5.077, -2.992], [5.077, 3.384, -1.795], [5.077, 6.769, -1.795], [1.692, 3.384, -1.795], [1.692, 6.769, -1.795], [0.0, 6.769, -0.598], [0.0, 3.384, -0.598], [3.384, 6.769, -0.598], [3.384, 3.384, -0.598], [0.0, 1.692, 0.598], [0.0, 5.077, 0.598], [3.384, 1.692, 0.598], [3.384, 5.077, 0.598], [1.692, 5.077, 1.795], [1.692, 1.692, 1.795], [5.077, 5.077, 1.795], [5.077, 1.692, 1.795], [1.692, 6.769, 2.992], [1.692, 3.384, 2.992], [5.077, 6.769, 2.992], [5.077, 3.384, 2.992], [3.388, 3.382, 4.201], [3.383, 6.767, 4.192], [0.002, 3.388, 4.184], [0.001, 6.776, 4.185], [3.388, 5.082, 5.399], [3.388, 1.682, 5.402], [0.006, 5.084, 5.375], [0.002, 1.701, 5.384], [1.683, 1.688, 6.586], [5.102, 5.089, 6.583], [1.682, 5.097, 6.582], [5.094, 1.672, 6.6], [5.05, 3.389, 7.757], [1.655, 3.389, 7.771], [5.132, 6.754, 7.811], [1.676, 0.016, 7.8], [3.403, 0.026, 8.898], [3.334, 3.527, 8.892], [0.036, 6.728, 9.089], [0.096, 3.395, 9.113], [3.33, 5.236, 10.132], [3.688, 1.352, 10.412], [0.149, 1.668, 10.314], [4.92, 3.374, 10.293], [0.134, 5.057, 10.406], [2.111, 3.227, 10.878], [4.154, 4.654, 11.912], [5.668, 2.101, 11.964], [2.741, 0.682, 12.09], [2.087, 5.386, 12.426], [6.192, 4.157, 12.636], [3.618, 2.675, 12.677], [4.785, 0.008, 12.619], [0.834, 1.428, 12.77], [1.464, 3.41, 14.035], [0.1, 6.112, 14.128], [4.14, 4.786, 14.116], [5.522, 1.993, 14.142], [2.786, 0.651, 14.219], [2.016, 5.319, 15.527], [6.131, 4.017, 15.551], [3.428, 2.687, 15.578], [0.69, 1.29, 15.591], [4.764, -0.064, 15.589], [1.304, 3.282, 17.011], [5.379, 1.92, 17.025], [2.672, 0.579, 17.013], [-0.044, 5.954, 17.029], [3.993, 4.646, 17.007], [1.984, 5.332, 18.474], [6.061, 3.96, 18.408], [3.36, 2.617, 18.457], [0.648, 1.259, 18.422], [4.695, -0.103, 18.458], [2.765, 0.683, 19.881], [0.064, 6.06, 19.886], [4.121, 4.72, 19.883], [1.397, 3.393, 19.921], [5.482, 2.019, 19.886]]}}, {"contact_face": "(110)", "contact_strains_percent": [6.6, -2.4], "area_angstrom2": 45.8, "formula": "As33B29V51", "electron_barrier_eV": 1.03, "hole_barrier_eV": 0.73, "interface_energy_J_per_m2": 0.49, "rough_electron_barriers_at_the_semiconductors_upper_and_lower_faces_from_the_field_in_its_middle_eV": [0.37, 1.68], "depth_of_the_deepest_atom_whose_bonding_differs_from_the_bulks_angstrom": 3.6, "k_mesh": [4, 4, 1], "largest_force_eV_per_angstrom": 0.115, "relaxation_settled": true, "thickest_mixed_layer_angstrom": 3.1, "contact_atoms": 51, "contact_atoms_over_3.6_angstrom_from_the_semiconductors": 27, "structure_from_the_learned_potential": {"lattice_angstrom": [[-6.769, 0.0, 0.0], [-3.384, -6.769, 0.0], [2.317, 0.055, 33.801]], "species": ["V", "V", "V", "V", "V", "V", "V", "V", "V", "V", "V", "V", "V", "V", "As", "As", "V", "As", "As", "B", "B", "B", "As", "As", "As", "As", "B", "B", "B", "B", "As", "As", "As", "As", "B", "B", "B", "B", "As", "As", "As", "As", "B", "B", "B", "B", "As", "As", "As", "As", "B", "B", "B", "B", "As", "As", "As", "As", "B", "B", "B", "B", "As", "As", "As", "As", "B", "B", "B", "B", "As", "As", "V", "V", "As", "As", "V", "V", "V", "V", "V", "V", "As", "B", "B", "V", "V", "V", "V", "V", "V", "V", "V", "V", "V", "V", "V", "V", "V", "V", "V", "V", "V", "V", "V", "V", "V", "V", "V", "V", "V", "V", "V"], "cartesian_positions_angstrom": [[-4.516, -0.483, -13.12], [-7.393, -4.322, -13.123], [-3.04, -5.261, -13.092], [-5.443, -6.265, -13.078], [-6.933, -1.438, -13.083], [-4.982, -3.354, -13.04], [-2.58, -2.372, -13.044], [-7.625, -5.805, -11.197], [-5.15, -4.804, -11.081], [-7.177, -3.039, -11.023], [-2.303, -0.873, -11.034], [-10.072, -6.67, -11.016], [-4.859, -1.867, -10.98], [-2.851, -3.698, -10.946], [-6.943, -1.571, -9.158], [-6.805, -4.829, -9.042], [-4.936, -0.12, -9.031], [-3.296, -1.987, -9.031], [-3.436, -5.11, -8.996], [-8.471, -5.007, -7.761], [-5.106, -5.038, -7.76], [-1.705, -1.692, -7.742], [-5.119, -6.75, -6.607], [-5.057, -3.348, -6.593], [-1.675, -3.368, -6.552], [-5.072, -0.015, -6.568], [-6.784, 0.01, -5.414], [-3.396, 0.008, -5.376], [-6.736, -3.393, -5.385], [-3.391, -3.389, -5.384], [-3.384, -5.076, -4.192], [-6.767, -5.072, -4.18], [-6.769, -1.688, -4.198], [-3.386, -1.693, -4.187], [-5.077, -1.692, -2.992], [-1.692, -1.692, -2.992], [-5.077, -5.077, -2.992], [-8.461, -5.077, -2.992], [-5.077, 0.0, -1.795], [-1.692, 0.0, -1.795], [-5.077, -3.384, -1.795], [-8.461, -3.384, -1.795], [-3.384, -3.384, -0.598], [-6.769, -3.384, -0.598], [-6.769, 0.0, -0.598], [-3.384, 0.0, -0.598], [-3.384, -1.692, 0.598], [-6.769, -1.692, 0.598], [-3.384, -5.077, 0.598], [-6.769, -5.077, 0.598], [-8.461, -5.077, 1.795], [-5.077, -5.077, 1.795], [-5.077, -1.692, 1.795], [-1.692, -1.692, 1.795], [-8.461, -3.384, 2.992], [-5.077, -3.384, 2.992], [-5.077, 0.0, 2.992], [-1.692, 0.0, 2.992], [-3.385, 0.002, 4.171], [-6.769, 0.004, 4.198], [-3.384, -3.389, 4.196], [-6.772, -3.384, 4.193], [-6.772, -5.096, 5.359], [-3.379, -5.065, 5.403], [-3.369, -1.67, 5.351], [-6.774, -1.701, 5.378], [-5.117, -1.69, 6.571], [-5.02, -5.088, 6.618], [-1.622, -1.722, 6.644], [-8.521, -5.06, 6.669], [-5.113, -3.376, 7.828], [-5.324, -0.021, 7.881], [-6.742, -5.317, 7.948], [-3.398, -1.481, 7.967], [-1.418, -0.073, 7.976], [-1.689, -3.354, 8.018], [-6.614, -3.64, 9.81], [-3.833, -2.946, 9.894], [-6.472, -0.744, 10.129], [-7.527, -6.669, 10.148], [-1.882, -1.623, 10.176], [-5.314, -5.756, 10.243], [-2.941, -5.063, 10.642], [-8.341, -3.534, 10.962], [-5.467, -2.418, 11.021], [-7.472, -5.128, 12.239], [-5.096, -4.2, 12.272], [-7.096, -2.355, 12.352], [-2.132, -0.345, 12.404], [-4.512, -1.271, 12.428], [-2.825, -3.24, 12.573], [-3.142, -6.344, 12.621], [-5.332, -5.701, 14.46], [-7.729, -6.66, 14.514], [-6.767, -0.931, 14.549], [-4.866, -2.805, 14.46], [-2.416, -1.808, 14.525], [-7.283, -3.807, 14.442], [-2.923, -4.778, 14.543], [-2.189, -0.401, 16.555], [-4.603, -1.379, 16.585], [-7.023, -2.354, 16.553], [-5.098, -4.27, 16.556], [-2.68, -3.308, 16.561], [-7.498, -5.242, 16.556], [-3.145, -6.203, 16.578], [-2.438, -1.861, 18.659], [-4.848, -2.823, 18.64], [-7.268, -3.784, 18.649], [-5.324, -5.721, 18.627], [-2.899, -4.757, 18.634], [-7.747, -6.689, 18.64], [-6.777, -0.902, 18.648]]}, "structure_relaxed_in_r2scan": {"lattice_angstrom": [[-6.769, 0.0, 0.0], [-3.384, -6.769, 0.0], [2.258, 0.095, 33.643]], "species": ["V", "V", "V", "V", "V", "V", "V", "V", "V", "V", "V", "V", "V", "V", "As", "As", "V", "As", "As", "B", "B", "B", "As", "As", "As", "As", "B", "B", "B", "B", "As", "As", "As", "As", "B", "B", "B", "B", "As", "As", "As", "As", "B", "B", "B", "B", "As", "As", "As", "As", "B", "B", "B", "B", "As", "As", "As", "As", "B", "B", "B", "B", "As", "As", "As", "As", "B", "B", "B", "B", "As", "As", "V", "V", "As", "As", "V", "V", "V", "V", "V", "V", "As", "B", "B", "V", "V", "V", "V", "V", "V", "V", "V", "V", "V", "V", "V", "V", "V", "V", "V", "V", "V", "V", "V", "V", "V", "V", "V", "V", "V", "V", "V"], "cartesian_positions_angstrom": [[-4.493, -0.501, -13.117], [-7.375, -4.327, -13.122], [-3.006, -5.269, -13.111], [-5.41, -6.282, -13.068], [-6.89, -1.443, -13.112], [-4.94, -3.384, -13.067], [-2.525, -2.379, -13.03], [-7.578, -5.766, -11.245], [-5.115, -4.776, -11.103], [-7.142, -2.985, -11.085], [-2.31, -0.883, -10.976], [-10.064, -6.647, -11.053], [-4.809, -1.825, -11.01], [-2.827, -3.674, -10.97], [-7.01, -1.516, -9.198], [-6.768, -4.788, -9.053], [-4.954, 0.005, -9.096], [-3.417, -1.963, -8.948], [-3.476, -5.083, -9.013], [-8.459, -5.007, -7.764], [-5.1, -5.018, -7.75], [-1.738, -1.675, -7.763], [-5.128, -6.744, -6.6], [-5.047, -3.306, -6.6], [-1.672, -3.364, -6.552], [-5.084, -0.051, -6.597], [-6.788, 0.013, -5.416], [-3.407, 0.006, -5.381], [-6.734, -3.393, -5.384], [-3.389, -3.392, -5.378], [-3.384, -5.079, -4.191], [-6.77, -5.076, -4.185], [-6.773, -1.689, -4.201], [-3.382, -1.694, -4.188], [-5.077, -1.692, -2.992], [-1.692, -1.692, -2.992], [-5.077, -5.077, -2.992], [-8.461, -5.077, -2.992], [-5.077, 0.0, -1.795], [-1.692, 0.0, -1.795], [-5.077, -3.384, -1.795], [-8.461, -3.384, -1.795], [-3.384, -3.384, -0.598], [-6.769, -3.384, -0.598], [-6.769, 0.0, -0.598], [-3.384, 0.0, -0.598], [-3.384, -1.692, 0.598], [-6.769, -1.692, 0.598], [-3.384, -5.077, 0.598], [-6.769, -5.077, 0.598], [-8.461, -5.077, 1.795], [-5.077, -5.077, 1.795], [-5.077, -1.692, 1.795], [-1.692, -1.692, 1.795], [-8.461, -3.384, 2.992], [-5.077, -3.384, 2.992], [-5.077, 0.0, 2.992], [-1.692, 0.0, 2.992], [-3.38, 0.002, 4.184], [-6.767, 0.007, 4.195], [-3.383, -3.385, 4.201], [-6.77, -3.376, 4.187], [-6.778, -5.08, 5.36], [-3.381, -5.067, 5.406], [-3.35, -1.673, 5.381], [-6.75, -1.693, 5.373], [-5.104, -1.679, 6.59], [-5.041, -5.041, 6.574], [-1.601, -1.746, 6.606], [-8.516, -5.031, 6.651], [-5.104, -3.359, 7.84], [-5.312, 0.012, 7.885], [-6.69, -5.33, 7.932], [-3.388, -1.454, 8.047], [-1.378, -0.117, 7.95], [-1.635, -3.341, 7.986], [-6.619, -3.696, 9.831], [-3.902, -2.962, 9.959], [-6.523, -0.789, 10.151], [-7.609, -6.708, 10.202], [-1.896, -1.718, 10.138], [-5.424, -5.894, 10.196], [-3.041, -5.111, 10.674], [-8.37, -3.634, 10.957], [-5.518, -2.419, 11.066], [-7.485, -5.169, 12.264], [-5.159, -4.218, 12.301], [-7.171, -2.383, 12.362], [-2.183, -0.4, 12.396], [-4.568, -1.295, 12.485], [-2.872, -3.288, 12.581], [-3.213, -6.37, 12.676], [-5.376, -5.73, 14.419], [-7.762, -6.655, 14.514], [-6.818, -0.952, 14.554], [-4.904, -2.819, 14.463], [-2.466, -1.833, 14.502], [-7.328, -3.837, 14.428], [-2.978, -4.782, 14.564], [-2.214, -0.418, 16.483], [-4.624, -1.399, 16.535], [-7.05, -2.356, 16.499], [-5.128, -4.278, 16.5], [-2.708, -3.328, 16.518], [-7.534, -5.242, 16.498], [-3.181, -6.206, 16.543], [-2.453, -1.856, 18.556], [-4.866, -2.827, 18.522], [-7.288, -3.774, 18.534], [-5.377, -5.747, 18.518], [-2.94, -4.758, 18.514], [-7.776, -6.69, 18.536], [-6.794, -0.896, 18.545]]}}, {"contact_face": "(110)", "contact_strains_percent": [3.6, -2.3], "area_angstrom2": 57.3, "formula": "As50B45V67", "electron_barrier_eV": 0.71, "hole_barrier_eV": 1.05, "interface_energy_J_per_m2": 0.57, "k_mesh": [4, 4, 1], "largest_force_eV_per_angstrom": 0.08, "relaxation_settled": true, "thickest_mixed_layer_angstrom": 0.2, "contact_atoms": 67, "contact_atoms_over_3.6_angstrom_from_the_semiconductors": 45, "structure_from_the_learned_potential": {"lattice_angstrom": [[3.384, 6.769, 0.0], [-6.769, 3.384, 0.0], [-2.51, 0.829, 38.667]], "species": ["V", "V", "V", "V", "V", "V", "V", "V", "V", "V", "V", "V", "V", "V", "V", "V", "V", "V", "As", "As", "V", "As", "V", "As", "As", "B", "B", "B", "B", "B", "As", "As", "As", "As", "As", "B", "B", "B", "B", "B", "As", "As", "As", "As", "As", "B", "B", "B", "B", "B", "As", "As", "As", "As", "As", "B", "B", "B", "B", "B", "As", "As", "As", "As", "As", "B", "B", "B", "B", "B", "As", "As", "As", "As", "As", "B", "B", "B", "B", "B", "As", "As", "As", "As", "As", "B", "B", "B", "B", "B", "As", "As", "As", "As", "As", "B", "B", "B", "B", "B", "As", "As", "As", "As", "As", "B", "B", "B", "B", "B", "As", "As", "V", "V", "As", "As", "As", "V", "V", "V", "V", "V", "V", "V", "V", "V", "V", "V", "V", "V", "V", "V", "V", "V", "V", "V", "V", "V", "V", "V", "V", "V", "V", "V", "V", "V", "V", "V", "V", "V", "V", "V", "V", "V", "V", "V", "V", "V", "V", "V", "V", "V"], "cartesian_positions_angstrom": [[0.59, 2.337, -15.738], [-3.866, 4.591, -15.714], [-2.388, 9.463, -15.682], [-1.999, 6.478, -15.684], [-1.642, 3.434, -15.676], [-0.121, 8.333, -15.657], [-4.27, 7.61, -15.66], [2.108, 7.172, -15.65], [0.226, 5.325, -15.613], [-5.962, 4.331, -13.786], [-4.086, 6.127, -13.686], [0.331, 3.745, -13.625], [-3.66, 3.155, -13.609], [0.075, 6.792, -13.548], [-2.14, 8.073, -13.541], [-1.481, 1.82, -13.494], [-1.802, 5.031, -13.485], [2.306, 5.562, -13.419], [-5.579, 3.133, -11.747], [-1.468, 3.403, -11.592], [-3.599, 4.775, -11.581], [-1.737, 6.655, -11.508], [-3.488, 1.869, -11.495], [1.757, 3.553, -11.471], [1.625, 6.856, -11.426], [0.075, 3.42, -10.21], [-3.389, 6.754, -10.208], [-0.053, 6.781, -10.184], [3.274, 6.752, -10.172], [-3.247, 3.369, -10.056], [0.024, 1.701, -9.032], [0.006, 5.09, -9.003], [-3.39, 8.448, -8.988], [-3.39, 5.084, -8.918], [-0.003, 8.445, -8.888], [1.693, 5.073, -7.788], [-1.642, 1.691, -7.778], [-1.663, 5.09, -7.774], [-5.106, 5.065, -7.769], [-1.726, 8.477, -7.756], [1.709, 6.764, -6.583], [1.683, 3.387, -6.582], [-1.682, 3.388, -6.584], [-1.691, 6.775, -6.57], [-5.091, 3.39, -6.564], [0.008, 6.774, -5.386], [-3.382, 3.386, -5.388], [-3.39, 6.768, -5.384], [-6.772, 3.383, -5.371], [-0.001, 3.386, -5.379], [-3.382, 1.695, -4.189], [-3.385, 5.078, -4.189], [-3.385, 8.46, -4.184], [-0.001, 1.694, -4.184], [0.002, 5.08, -4.188], [1.692, 5.077, -2.992], [-1.692, 1.692, -2.992], [-1.692, 5.077, -2.992], [-1.692, 8.461, -2.992], [-5.077, 5.077, -2.992], [1.692, 6.769, -1.795], [-1.692, 3.384, -1.795], [-1.692, 6.769, -1.795], [-5.077, 3.384, -1.795], [1.692, 3.384, -1.795], [-3.384, 6.769, -0.598], [-6.769, 3.384, -0.598], [0.0, 3.384, -0.598], [0.0, 6.769, -0.598], [-3.384, 3.384, -0.598], [-3.384, 8.461, 0.598], [0.0, 1.692, 0.598], [0.0, 5.077, 0.598], [-3.384, 1.692, 0.598], [-3.384, 5.077, 0.598], [-1.692, 5.077, 1.795], [-1.692, 8.461, 1.795], [-5.077, 5.077, 1.795], [1.692, 5.077, 1.795], [-1.692, 1.692, 1.795], [-1.692, 6.769, 2.992], [-5.077, 3.384, 2.992], [-5.077, 6.769, 2.992], [1.692, 6.769, 2.992], [-1.692, 3.384, 2.992], [0.001, 3.383, 4.182], [-0.002, 6.768, 4.182], [-3.387, 3.389, 4.188], [-3.386, 6.768, 4.191], [-3.384, 10.147, 4.188], [0.001, 5.077, 5.371], [-3.393, 1.695, 5.37], [-3.389, 5.082, 5.395], [-3.382, 8.453, 5.396], [0.007, 1.688, 5.37], [-1.694, 1.69, 6.546], [-1.677, 5.084, 6.579], [1.676, 5.069, 6.586], [-1.679, 8.451, 6.592], [-5.093, 5.085, 6.593], [-1.693, 3.364, 7.725], [1.698, 6.791, 7.733], [-5.076, 3.383, 7.788], [-1.679, 6.75, 7.79], [1.679, 3.398, 7.797], [-3.38, 6.769, 8.917], [-3.437, 3.427, 8.986], [-6.7, 3.367, 9.02], [-0.039, 6.759, 9.047], [0.026, 3.369, 9.05], [-3.388, 8.394, 10.189], [-3.386, 5.148, 10.187], [-1.785, 3.233, 10.275], [1.728, 6.846, 10.279], [0.235, 1.754, 10.446], [-0.006, 5.03, 10.464], [-0.269, 8.316, 10.494], [2.005, 5.272, 12.278], [-2.03, 4.769, 12.279], [-1.701, 1.636, 12.311], [-2.341, 7.724, 12.322], [-4.46, 5.678, 12.33], [0.147, 3.451, 12.476], [-0.167, 6.59, 12.482], [-6.283, 3.73, 12.491], [-3.891, 2.922, 12.524], [-2.268, 6.152, 14.45], [-4.528, 7.269, 14.448], [1.861, 6.886, 14.495], [-1.882, 3.147, 14.498], [-2.647, 9.128, 14.49], [-4.152, 4.294, 14.502], [0.348, 1.978, 14.501], [-0.378, 8.056, 14.507], [-0.013, 5.015, 14.508], [-3.95, 2.769, 16.624], [-1.706, 1.636, 16.632], [-6.233, 3.885, 16.622], [-2.461, 7.651, 16.601], [-0.197, 6.526, 16.619], [2.052, 5.385, 16.618], [-2.078, 4.656, 16.621], [0.169, 3.513, 16.618], [-4.336, 5.776, 16.598], [-0.394, 8.028, 18.743], [1.868, 6.901, 18.747], [-2.645, 9.157, 18.737], [-2.271, 6.151, 18.743], [-0.014, 5.024, 18.745], [-4.523, 7.28, 18.737], [-1.896, 3.142, 18.749], [0.363, 2.018, 18.737], [-4.151, 4.275, 18.732], [-0.208, 6.529, 20.877], [2.064, 5.405, 20.866], [-2.454, 7.654, 20.882], [-2.091, 4.653, 20.872], [0.183, 3.536, 20.849], [-4.334, 5.781, 20.86], [-1.711, 1.63, 20.854], [-6.207, 3.9, 20.858], [-3.976, 2.761, 20.856]]}, "structure_relaxed_in_r2scan": {"lattice_angstrom": [[3.384, 6.769, 0.0], [-6.769, 3.384, 0.0], [-2.58, 0.794, 38.538]], "species": ["V", "V", "V", "V", "V", "V", "V", "V", "V", "V", "V", "V", "V", "V", "V", "V", "V", "V", "As", "As", "V", "As", "V", "As", "As", "B", "B", "B", "B", "B", "As", "As", "As", "As", "As", "B", "B", "B", "B", "B", "As", "As", "As", "As", "As", "B", "B", "B", "B", "B", "As", "As", "As", "As", "As", "B", "B", "B", "B", "B", "As", "As", "As", "As", "As", "B", "B", "B", "B", "B", "As", "As", "As", "As", "As", "B", "B", "B", "B", "B", "As", "As", "As", "As", "As", "B", "B", "B", "B", "B", "As", "As", "As", "As", "As", "B", "B", "B", "B", "B", "As", "As", "As", "As", "As", "B", "B", "B", "B", "B", "As", "As", "V", "V", "As", "As", "As", "V", "V", "V", "V", "V", "V", "V", "V", "V", "V", "V", "V", "V", "V", "V", "V", "V", "V", "V", "V", "V", "V", "V", "V", "V", "V", "V", "V", "V", "V", "V", "V", "V", "V", "V", "V", "V", "V", "V", "V", "V", "V", "V", "V", "V"], "cartesian_positions_angstrom": [[0.658, 2.384, -15.712], [-3.761, 4.67, -15.708], [-2.313, 9.541, -15.67], [-1.917, 6.56, -15.704], [-1.559, 3.488, -15.709], [-0.033, 8.404, -15.684], [-4.17, 7.644, -15.634], [2.19, 7.193, -15.65], [0.284, 5.368, -15.647], [-5.85, 4.393, -13.744], [-4.003, 6.227, -13.675], [0.378, 3.79, -13.664], [-3.574, 3.21, -13.621], [0.141, 6.832, -13.566], [-2.052, 8.096, -13.578], [-1.41, 1.833, -13.554], [-1.748, 5.085, -13.518], [2.39, 5.644, -13.473], [-5.532, 3.145, -11.714], [-1.372, 3.414, -11.674], [-3.542, 4.769, -11.589], [-1.717, 6.682, -11.522], [-3.425, 1.898, -11.504], [1.781, 3.522, -11.434], [1.663, 6.844, -11.411], [0.086, 3.414, -10.227], [-3.359, 6.774, -10.194], [-0.037, 6.767, -10.203], [3.3, 6.76, -10.17], [-3.38, 3.373, -10.042], [0.027, 1.707, -9.023], [0.005, 5.086, -9.01], [-3.385, 8.458, -8.978], [-3.397, 5.085, -8.921], [-0.002, 8.448, -8.9], [1.691, 5.071, -7.787], [-1.648, 1.692, -7.781], [-1.667, 5.077, -7.779], [-5.1, 5.078, -7.762], [-1.715, 8.47, -7.754], [1.707, 6.765, -6.586], [1.678, 3.39, -6.578], [-1.684, 3.384, -6.582], [-1.696, 6.768, -6.576], [-5.087, 3.391, -6.566], [0.006, 6.769, -5.39], [-3.382, 3.385, -5.386], [-3.39, 6.766, -5.384], [-6.77, 3.381, -5.373], [-0.002, 3.384, -5.376], [-3.384, 1.692, -4.19], [-3.386, 5.076, -4.188], [-3.386, 8.458, -4.185], [-0.003, 1.692, -4.183], [-0.0, 5.079, -4.187], [1.692, 5.077, -2.992], [-1.692, 1.692, -2.992], [-1.692, 5.077, -2.992], [-1.692, 8.461, -2.992], [-5.077, 5.077, -2.992], [1.692, 6.769, -1.795], [-1.692, 3.384, -1.795], [-1.692, 6.769, -1.795], [-5.077, 3.384, -1.795], [1.692, 3.384, -1.795], [-3.384, 6.769, -0.598], [-6.769, 3.384, -0.598], [0.0, 3.384, -0.598], [0.0, 6.769, -0.598], [-3.384, 3.384, -0.598], [-3.384, 8.461, 0.598], [0.0, 1.692, 0.598], [0.0, 5.077, 0.598], [-3.384, 1.692, 0.598], [-3.384, 5.077, 0.598], [-1.692, 5.077, 1.795], [-1.692, 8.461, 1.795], [-5.077, 5.077, 1.795], [1.692, 5.077, 1.795], [-1.692, 1.692, 1.795], [-1.692, 6.769, 2.992], [-5.077, 3.384, 2.992], [-5.077, 6.769, 2.992], [1.692, 6.769, 2.992], [-1.692, 3.384, 2.992], [0.003, 3.386, 4.182], [-0.003, 6.77, 4.182], [-3.386, 3.393, 4.188], [-3.385, 6.77, 4.19], [-3.384, 10.147, 4.188], [0.0, 5.077, 5.376], [-3.388, 1.697, 5.368], [-3.389, 5.084, 5.394], [-3.38, 8.454, 5.395], [0.005, 1.688, 5.368], [-1.692, 1.694, 6.545], [-1.681, 5.084, 6.582], [1.681, 5.074, 6.584], [-1.672, 8.458, 6.586], [-5.098, 5.084, 6.586], [-1.697, 3.359, 7.734], [1.7, 6.798, 7.736], [-5.076, 3.386, 7.791], [-1.677, 6.762, 7.782], [1.678, 3.394, 7.784], [-3.384, 6.771, 8.894], [-3.44, 3.413, 8.987], [-6.71, 3.359, 8.99], [-0.023, 6.766, 9.033], [0.024, 3.391, 9.034], [-3.404, 8.373, 10.16], [-3.365, 5.168, 10.16], [-1.756, 3.253, 10.274], [1.756, 6.902, 10.277], [0.284, 1.792, 10.463], [-0.001, 5.077, 10.471], [-0.281, 8.365, 10.456], [2.032, 5.286, 12.269], [-2.038, 4.854, 12.27], [-1.695, 1.687, 12.323], [-2.307, 7.848, 12.314], [-4.472, 5.674, 12.307], [0.129, 3.514, 12.506], [-0.134, 6.633, 12.51], [-6.293, 3.774, 12.535], [-3.869, 2.983, 12.536], [-2.257, 6.212, 14.423], [-4.516, 7.295, 14.419], [1.859, 6.907, 14.501], [-1.868, 3.204, 14.495], [-2.648, 9.152, 14.476], [-4.126, 4.355, 14.478], [0.358, 2.012, 14.515], [-0.363, 8.1, 14.521], [-0.006, 5.05, 14.506], [-3.927, 2.798, 16.581], [-1.693, 1.664, 16.616], [-6.232, 3.91, 16.567], [-2.456, 7.667, 16.528], [-0.174, 6.558, 16.595], [2.046, 5.402, 16.588], [-2.05, 4.688, 16.59], [0.168, 3.531, 16.579], [-4.313, 5.802, 16.518], [-0.391, 8.049, 18.692], [1.884, 6.921, 18.694], [-2.63, 9.184, 18.648], [-2.26, 6.158, 18.656], [-0.005, 5.036, 18.698], [-4.5, 7.309, 18.643], [-1.884, 3.146, 18.708], [0.386, 2.035, 18.663], [-4.131, 4.284, 18.636], [-0.199, 6.539, 20.806], [2.085, 5.452, 20.775], [-2.457, 7.664, 20.769], [-2.09, 4.653, 20.788], [0.209, 3.556, 20.771], [-4.318, 5.805, 20.731], [-1.694, 1.654, 20.785], [-6.18, 3.936, 20.762], [-3.978, 2.757, 20.751]]}}, {"contact_face": "(110)", "contact_strains_percent": [3.6, -2.3], "area_angstrom2": 57.3, "formula": "As50B45V67", "electron_barrier_eV": 0.85, "hole_barrier_eV": 0.91, "interface_energy_J_per_m2": 0.61, "k_mesh": [4, 4, 1], "largest_force_eV_per_angstrom": 0.146, "relaxation_settled": true, "thickest_mixed_layer_angstrom": 0.1, "contact_atoms": 67, "contact_atoms_over_3.6_angstrom_from_the_semiconductors": 45, "structure_from_the_learned_potential": {"lattice_angstrom": [[3.384, 6.769, 0.0], [-6.769, 3.384, 0.0], [-0.247, 3.709, 38.78]], "species": ["V", "V", "V", "V", "V", "V", "V", "V", "V", "V", "V", "V", "V", "V", "V", "V", "V", "V", "As", "As", "V", "V", "As", "As", "As", "B", "B", "B", "B", "B", "As", "As", "As", "As", "As", "B", "B", "B", "B", "B", "As", "As", "As", "As", "As", "B", "B", "B", "B", "B", "As", "As", "As", "As", "As", "B", "B", "B", "B", "B", "As", "As", "As", "As", "As", "B", "B", "B", "B", "B", "As", "As", "As", "As", "As", "B", "B", "B", "B", "B", "As", "As", "As", "As", "As", "B", "B", "B", "B", "B", "As", "As", "As", "As", "As", "B", "B", "B", "B", "B", "As", "As", "As", "As", "As", "B", "B", "B", "B", "B", "As", "As", "As", "As", "V", "V", "As", "V", "V", "V", "V", "V", "V", "V", "V", "V", "V", "V", "V", "V", "V", "V", "V", "V", "V", "V", "V", "V", "V", "V", "V", "V", "V", "V", "V", "V", "V", "V", "V", "V", "V", "V", "V", "V", "V", "V", "V", "V", "V", "V", "V", "V"], "cartesian_positions_angstrom": [[1.516, 7.153, -13.428], [-1.453, 3.067, -13.422], [-2.954, 9.437, -13.343], [-1.081, 5.693, -13.342], [-0.742, 8.308, -13.343], [1.141, 4.528, -13.34], [0.809, 1.917, -13.341], [-3.749, 4.178, -13.32], [-3.354, 6.804, -13.312], [-2.748, 2.293, -11.394], [-0.566, 1.144, -11.399], [2.451, 5.339, -11.341], [-2.368, 4.897, -11.323], [-2.088, 7.58, -11.225], [-4.589, 6.053, -11.188], [-5.022, 3.438, -11.18], [0.183, 6.448, -11.154], [-0.124, 3.755, -11.158], [-0.445, 8.352, -9.36], [0.484, 1.842, -9.364], [-1.703, 3.088, -9.205], [1.743, 7.083, -9.212], [0.003, 5.093, -9.034], [-3.491, 8.457, -9.034], [-3.282, 5.065, -9.026], [-1.806, 8.449, -7.821], [-4.956, 5.087, -7.808], [1.655, 5.05, -7.79], [-1.65, 5.104, -7.791], [-1.703, 1.693, -7.632], [-5.078, 3.384, -6.637], [-1.701, 6.778, -6.594], [-5.068, 6.764, -6.59], [1.693, 6.744, -6.527], [-1.691, 3.412, -6.526], [-0.029, 6.776, -5.375], [-3.419, 3.387, -5.386], [-3.384, 6.772, -5.388], [-6.735, 3.385, -5.385], [0.029, 3.378, -5.372], [-3.39, 1.699, -4.186], [-3.392, 5.083, -4.19], [-3.377, 8.458, -4.189], [0.007, 1.687, -4.185], [0.001, 5.079, -4.183], [1.692, 5.077, -2.992], [-1.692, 1.692, -2.992], [-1.692, 5.077, -2.992], [-1.692, 8.461, -2.992], [-5.077, 5.077, -2.992], [1.692, 6.769, -1.795], [-1.692, 3.384, -1.795], [-1.692, 6.769, -1.795], [-5.077, 3.384, -1.795], [1.692, 3.384, -1.795], [-3.384, 6.769, -0.598], [-6.769, 3.384, -0.598], [0.0, 3.384, -0.598], [0.0, 6.769, -0.598], [-3.384, 3.384, -0.598], [-3.384, 8.461, 0.598], [0.0, 1.692, 0.598], [0.0, 5.077, 0.598], [-3.384, 1.692, 0.598], [-3.384, 5.077, 0.598], [-1.692, 5.077, 1.795], [-1.692, 8.461, 1.795], [-5.077, 5.077, 1.795], [1.692, 5.077, 1.795], [-1.692, 1.692, 1.795], [-1.692, 6.769, 2.992], [-5.077, 3.384, 2.992], [-5.077, 6.769, 2.992], [1.692, 6.769, 2.992], [-1.692, 3.384, 2.992], [-0.0, 3.381, 4.186], [-0.002, 6.768, 4.188], [-3.385, 3.385, 4.187], [-3.384, 6.769, 4.19], [-3.385, 10.15, 4.187], [-0.001, 5.073, 5.38], [-3.389, 1.694, 5.38], [-3.383, 5.076, 5.384], [-3.384, 8.462, 5.387], [0.003, 1.689, 5.379], [-1.695, 1.69, 6.566], [-5.077, 5.074, 6.578], [1.688, 5.074, 6.578], [-1.688, 5.069, 6.58], [-1.693, 8.467, 6.586], [1.686, 6.775, 7.761], [1.69, 3.38, 7.77], [-1.699, 3.367, 7.77], [-1.681, 6.767, 7.772], [-5.077, 3.394, 7.791], [-3.378, 6.739, 8.951], [-0.007, 3.346, 8.962], [-0.032, 0.027, 8.967], [0.017, 6.796, 8.979], [-3.376, 3.381, 8.988], [-3.375, 8.454, 10.103], [-0.018, 5.067, 10.114], [-3.369, 5.079, 10.177], [-0.016, 1.689, 10.2], [-3.38, 1.703, 10.21], [1.691, 4.876, 11.244], [-5.075, 4.945, 11.334], [-1.715, 8.442, 11.392], [-1.688, 1.883, 11.416], [-1.688, 5.159, 11.416], [-4.99, 3.292, 12.637], [-5.064, 6.454, 12.655], [-1.78, 3.575, 12.704], [-1.699, 6.828, 12.719], [0.31, 5.196, 12.775], [-3.706, 8.532, 12.771], [1.674, 7.291, 12.903], [-3.441, 3.403, 14.664], [-3.173, 6.085, 14.664], [-0.268, 7.419, 14.719], [-5.722, 4.506, 14.771], [-1.226, 2.199, 14.886], [-0.88, 4.85, 14.881], [-2.538, 8.625, 14.875], [1.391, 3.785, 14.92], [1.908, 6.221, 15.026], [-4.376, 5.247, 16.854], [-1.737, 6.744, 16.863], [-2.142, 4.126, 16.874], [-4.728, 2.617, 16.874], [-2.494, 1.477, 16.895], [0.112, 2.969, 16.957], [-0.195, 0.364, 16.96], [-3.967, 7.858, 16.989], [0.493, 5.6, 17.001], [-3.434, 3.367, 19.017], [-0.416, 7.5, 19.034], [-0.813, 4.874, 19.048], [-5.677, 4.489, 19.04], [-2.657, 8.618, 19.05], [-3.056, 5.991, 19.024], [-1.185, 2.236, 19.046], [1.85, 6.369, 19.079], [1.452, 3.726, 19.072], [-4.739, 2.612, 21.16], [-1.734, 6.749, 21.17], [-2.112, 4.115, 21.156], [-0.227, 0.354, 21.183], [-3.985, 7.873, 21.178], [-4.363, 5.244, 21.169], [-2.486, 1.481, 21.17], [0.523, 5.619, 21.175], [0.145, 2.983, 21.174], [-2.671, 8.63, 23.301], [-3.053, 5.992, 23.282], [-3.43, 3.359, 23.285], [1.851, 6.374, 23.308], [1.47, 3.742, 23.302], [-5.681, 4.493, 23.303], [-0.4, 7.508, 23.292], [-0.777, 4.874, 23.277], [-1.16, 2.236, 23.296]]}, "structure_relaxed_in_r2scan": {"lattice_angstrom": [[3.384, 6.769, 0.0], [-6.769, 3.384, 0.0], [-0.223, 3.723, 38.669]], "species": ["V", "V", "V", "V", "V", "V", "V", "V", "V", "V", "V", "V", "V", "V", "V", "V", "V", "V", "As", "As", "V", "V", "As", "As", "As", "B", "B", "B", "B", "B", "As", "As", "As", "As", "As", "B", "B", "B", "B", "B", "As", "As", "As", "As", "As", "B", "B", "B", "B", "B", "As", "As", "As", "As", "As", "B", "B", "B", "B", "B", "As", "As", "As", "As", "As", "B", "B", "B", "B", "B", "As", "As", "As", "As", "As", "B", "B", "B", "B", "B", "As", "As", "As", "As", "As", "B", "B", "B", "B", "B", "As", "As", "As", "As", "As", "B", "B", "B", "B", "B", "As", "As", "As", "As", "As", "B", "B", "B", "B", "B", "As", "As", "As", "As", "V", "V", "As", "V", "V", "V", "V", "V", "V", "V", "V", "V", "V", "V", "V", "V", "V", "V", "V", "V", "V", "V", "V", "V", "V", "V", "V", "V", "V", "V", "V", "V", "V", "V", "V", "V", "V", "V", "V", "V", "V", "V", "V", "V", "V", "V", "V", "V"], "cartesian_positions_angstrom": [[1.496, 7.14, -13.446], [-1.474, 3.036, -13.439], [-2.965, 9.416, -13.331], [-1.096, 5.658, -13.35], [-0.758, 8.271, -13.366], [1.121, 4.513, -13.356], [0.783, 1.903, -13.35], [-3.776, 4.142, -13.327], [-3.371, 6.775, -13.29], [-2.776, 2.232, -11.419], [-0.589, 1.166, -11.416], [2.5, 5.4, -11.368], [-2.482, 4.768, -11.361], [-2.12, 7.498, -11.228], [-4.634, 6.058, -11.212], [-5.069, 3.39, -11.138], [0.201, 6.403, -11.196], [-0.19, 3.768, -11.196], [-0.486, 8.333, -9.372], [0.491, 1.833, -9.365], [-1.735, 3.064, -9.24], [1.741, 7.1, -9.245], [0.001, 5.081, -9.035], [-3.503, 8.405, -9.02], [-3.268, 5.136, -9.015], [-1.818, 8.448, -7.821], [-4.949, 5.094, -7.815], [1.635, 5.024, -7.786], [-1.633, 5.135, -7.786], [-1.692, 1.695, -7.652], [-5.077, 3.386, -6.634], [-1.7, 6.787, -6.577], [-5.069, 6.757, -6.575], [1.69, 6.754, -6.548], [-1.689, 3.406, -6.546], [-0.019, 6.781, -5.374], [-3.409, 3.388, -5.389], [-3.384, 6.771, -5.376], [-6.744, 3.382, -5.39], [0.02, 3.374, -5.373], [-3.385, 1.701, -4.185], [-3.391, 5.079, -4.186], [-3.378, 8.463, -4.186], [0.0, 1.685, -4.185], [-0.0, 5.078, -4.186], [1.692, 5.077, -2.992], [-1.692, 1.692, -2.992], [-1.692, 5.077, -2.992], [-1.692, 8.461, -2.992], [-5.077, 5.077, -2.992], [1.692, 6.769, -1.795], [-1.692, 3.384, -1.795], [-1.692, 6.769, -1.795], [-5.077, 3.384, -1.795], [1.692, 3.384, -1.795], [-3.384, 6.769, -0.598], [-6.769, 3.384, -0.598], [0.0, 3.384, -0.598], [0.0, 6.769, -0.598], [-3.384, 3.384, -0.598], [-3.384, 8.461, 0.598], [0.0, 1.692, 0.598], [0.0, 5.077, 0.598], [-3.384, 1.692, 0.598], [-3.384, 5.077, 0.598], [-1.692, 5.077, 1.795], [-1.692, 8.461, 1.795], [-5.077, 5.077, 1.795], [1.692, 5.077, 1.795], [-1.692, 1.692, 1.795], [-1.692, 6.769, 2.992], [-5.077, 3.384, 2.992], [-5.077, 6.769, 2.992], [1.692, 6.769, 2.992], [-1.692, 3.384, 2.992], [0.0, 3.384, 4.185], [-0.001, 6.768, 4.187], [-3.384, 3.385, 4.187], [-3.383, 6.77, 4.188], [-3.384, 10.155, 4.185], [0.002, 5.075, 5.382], [-3.389, 1.693, 5.382], [-3.383, 5.077, 5.384], [-3.382, 8.464, 5.382], [-0.001, 1.693, 5.379], [-1.694, 1.69, 6.571], [-5.077, 5.082, 6.573], [1.694, 5.078, 6.575], [-1.688, 5.073, 6.581], [-1.693, 8.468, 6.586], [1.689, 6.771, 7.769], [1.69, 3.386, 7.769], [-1.698, 3.374, 7.772], [-1.686, 6.77, 7.777], [-5.072, 3.401, 7.777], [-3.386, 6.752, 8.958], [0.001, 3.361, 8.961], [-0.01, 0.029, 8.959], [0.01, 6.794, 8.976], [-3.382, 3.388, 8.979], [-3.366, 8.468, 10.117], [-0.018, 5.074, 10.13], [-3.38, 5.079, 10.176], [-0.005, 1.696, 10.187], [-3.38, 1.706, 10.193], [1.699, 5.014, 11.233], [-5.077, 4.931, 11.349], [-1.687, 8.426, 11.395], [-1.686, 1.863, 11.391], [-1.709, 5.14, 11.409], [-4.979, 3.273, 12.64], [-5.073, 6.361, 12.757], [-1.807, 3.538, 12.674], [-1.689, 6.788, 12.688], [0.324, 5.11, 12.813], [-3.711, 8.464, 12.822], [1.697, 7.225, 12.824], [-3.422, 3.361, 14.695], [-3.164, 6.088, 14.686], [-0.248, 7.359, 14.705], [-5.671, 4.47, 14.799], [-1.192, 2.198, 14.85], [-0.891, 4.854, 14.912], [-2.53, 8.571, 14.926], [1.418, 3.787, 14.963], [1.915, 6.245, 14.991], [-4.355, 5.216, 16.882], [-1.716, 6.725, 16.902], [-2.116, 4.098, 16.866], [-4.715, 2.607, 16.882], [-2.479, 1.471, 16.892], [0.135, 2.939, 16.96], [-0.193, 0.349, 16.96], [-3.963, 7.852, 17.017], [0.524, 5.587, 17.02], [-3.41, 3.351, 18.961], [-0.393, 7.502, 18.992], [-0.78, 4.866, 19.01], [-5.656, 4.467, 19.029], [-2.659, 8.594, 19.026], [-3.049, 5.964, 18.986], [-1.16, 2.222, 19.021], [1.849, 6.355, 19.09], [1.473, 3.716, 19.082], [-4.734, 2.605, 21.099], [-1.727, 6.743, 21.104], [-2.077, 4.113, 21.075], [-0.214, 0.336, 21.157], [-3.964, 7.868, 21.154], [-4.34, 5.242, 21.114], [-2.471, 1.469, 21.11], [0.539, 5.598, 21.148], [0.155, 2.963, 21.14], [-2.653, 8.615, 23.227], [-3.036, 5.976, 23.185], [-3.412, 3.346, 23.19], [1.855, 6.374, 23.266], [1.486, 3.73, 23.27], [-5.657, 4.468, 23.249], [-0.391, 7.506, 23.206], [-0.762, 4.877, 23.19], [-1.152, 2.237, 23.219]]}}], "notes_on_the_results": {"notes": ["in cells 2, 3 and 4 the two interfaces together are rich in the semiconductor's anions, as the search could choose among a face's endings and add atoms; a real contact with fewer to draw on could have another barrier", "at hole barriers under 0.23 eV the Fermi level is inside r²SCAN's own valence band, whose holes may hold the barrier up", "in 2 of its 4 cells the two crystals have mixed, so the interface isn't abrupt: the barrier there is that of the mixed layer found, and not of the contact's own crystal and face, and the interface energy includes the heat of that reaction, as far as this thin cell and short search let it go", "the search could add or remove atoms at the chemical potentials given, as if from a reservoir, and the interface energy includes what that gained; had the two crystals been their only source, with pure elements left over, the same cells would give 0.63 J/m², or less if those elements reacted in turn"]}, "run_times": ["structure search with the learned potential PET-MAD, 4 runs (113 to 162 atoms): 431 to 586 s each on 16 vCPUs (Intel Xeon).", "r²SCAN relaxation in our DFT code, 4 runs (113 to 162 atoms): 188 to 514 s each on 16 vCPUs (AMD EPYC, Intel Xeon).", "r²SCAN single point in our DFT code (131 atoms): 996 s on 16 vCPUs (AMD EPYC).", "r²SCAN single point in our DFT code, 3 runs (113 to 162 atoms): 223 to 296 s each on 16 vCPUs (AMD EPYC, Intel Xeon)."]}